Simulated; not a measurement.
{"formula": "Ba3Fe2O5Te", "space_group": "P4/mmm", "property": "band gap and magnetic moments under pressure", "method": {"name": "r²SCAN, from cells of slightly less and more volume with the shape and atoms relaxed, at 0 K", "program": "dft", "known_error": "In our tests of r²SCAN on nine mostly stiff crystals without moments, the gap's dE/d ln V was on average 1.0 eV from the measured one and its dE/dP 7 meV per GPa, though a soft crystal's error per GPa can be many times that, and those tests say nothing of a magnet's slopes."}, "notes": ["The remaining notes are on the crystal's structure and ground state.", "The ground state's two gaps alone don't show whether spin–orbit coupling has inverted the bands.", "With spin–orbit coupling a gap in r²SCAN is usually too narrow, unless the bands are inverted, so it needn't be nearer the real one than the gap without.", "r²SCAN can choose the wrong magnetic order, or give one to a crystal that really has none."], "caution": "Some of these results are doubtful; see the notes after them.", "values": {"gap_slope_with_pressure_meV_per_GPa": null, "gap_slope_with_log_volume_eV": null, "least_direct_gap_slope_with_log_volume_eV": -5.71, "log_moment_slope_with_log_volume": 0.09, "hydrostatic_bulk_modulus_GPa": 84.6}, "structure": {"cell": {"a": 4.048, "c": 12.009}, "sites": [["Ba", "1a", 0, 0, 0], ["Ba", "2g", 0, 0, 0.3276], ["Fe", "2h", 0.5, 0.5, 0.156], ["O", "1c", 0.5, 0.5, 0], ["O", "4i", 0, 0.5, 0.1792], ["Te", "1d", 0.5, 0.5, 0.5]], "relaxed_in": "r²SCAN", "starting_structure": "a calculated one from the Materials Project"}, "ground_state": {"method": "r²SCAN", "program": "dft", "energy_above_hull_meV_per_atom": 29, "band_gap_eV": 0.52, "band_gap_with_spin_orbit_eV": 0.28, "magnetic_order": "antiferromagnetic"}, "notes_on_the_results": {"notes": ["With 2% less and more volume (steps of 0.02 in ln V), and the shape and atoms relaxed, in the same magnetic order, the pressure changes by +1.76 and −1.62 GPa, which is a bulk modulus of 84.6 GPa. Each 1% of volume changes a by 0.26% and c by 0.48%.", "The r²SCAN gap changes by +100 meV when squeezed and by −112 meV when stretched. Those make no single slope, as the top of the valence bands moves to another k-point when squeezed. The squeezed side alone gives a dE/d ln V of −5.00 eV and the stretched side −5.61, and neither counts as a result.", "The least direct gap changes by +114 meV when squeezed and by −114 meV when stretched, so its dE/d ln V is −5.71 eV and its dE/dP is 67.5 meV per GPa.", "The integral of the spin density's size, which is 0.76 μB per atom, changes by −0.20% when squeezed and by +0.18% when stretched, so d ln m/d ln V is 0.09.", "Spin–orbit coupling may invert the bands, and these values, which leave it out, could then be far off.", "The remaining notes are on the crystal's structure and ground state.", "Without a U, the gap in r²SCAN of a compound with moments on an open d shell can be several times too narrow."]}, "run_times": {"this_property": ["r²SCAN relaxation in a fixed cell, 5 runs (22 atoms, 100 k-points, spin-polarised): from 20 s (2 steps) to 31 s (4 steps) on 16 vCPUs (AMD EPYC), summing to 2.1 min.", "r²SCAN single point with band energies, 3 runs (22 atoms, 100 k-points, bands at 47 k-points, spin-polarised): 25 to 31 s each on 16 vCPUs (AMD EPYC), summing to 84 s.", "Together these used 55 vCPU-minutes."]}}